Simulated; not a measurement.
{"series": "The resistance that guests add to the (10-12)[1-210] symmetric tilt boundary of Ru (hcp)", "what_changes": "the guest", "about": "These values are gathered from the members' own records, and the series may have further members that aren't given here. A pair of members is compared in the methods that have both. The methods disagree on it if two put it in opposite orders, each by more than any stated margin, and it's otherwise too close to tell if one is within that margin. Signs are counted likewise. A percentage is null where the mean size is within the margin. Agreement between methods doesn't show that they're right.", "quantities": [{"quantity": "the added specific resistance at 1.46 guests per nm², in fΩ m²", "methods_and_checks": [{"for": ["Ag", "Al", "B", "C", "Cl", "Cu", "F", "H", "Mg", "Mo", "N", "Ni", "O", "P", "S", "Sc", "Si", "Sn", "Ta", "Ti", "W", "Zn"], "about": "Landauer transmission from plane-wave DFT, in r²SCAN, PBEsol and LAK (the meta-GGA of Lebeda, Aschebrock and Kümmel), across one flat, ordered boundary that r²SCAN relaxed from potentials' proposals. The resistance leaves out the perfect crystals' ballistic one. We found no usable measurement of what a known amount of an impurity adds to a boundary's resistance. On elemental metals' clean boundaries this method missed its lab check, as in earlier studies, since real polycrystals resisted up to several times as much. The guests are an ordered array, relaxed from the lowest site that a dilute search found."}, {"for": ["Co", "Mn"], "about": "The resistance leaves out the perfect crystals' ballistic one. We found no usable measurement of what a known amount of an impurity adds to a boundary's resistance. On elemental metals' clean boundaries this method missed its lab check, as in earlier studies, since real polycrystals resisted up to several times as much. The guests are an ordered array, relaxed from the lowest site that a dilute search found."}], "members": [{"member": "Ag", "note": "The clean boundary has 0.544 fΩ m² in r²SCAN. In r²SCAN and PBEsol and LAK this cell or the clean one lacks the second, refined self-consistent run, so their difference is less sure. In the transmission's longer slab r²SCAN leaves a force of 0.13 eV/Å on a relaxed atom.", "r²SCAN": 0.006, "PBEsol": 0.007, "LAK": 0.005}, {"member": "Al", "note": "The clean boundary has 0.544 fΩ m² in r²SCAN. In r²SCAN and PBEsol and LAK this cell or the clean one lacks the second, refined self-consistent run, so their difference is less sure. In the transmission's longer slab r²SCAN leaves a force of 0.13 eV/Å on a relaxed atom.", "r²SCAN": 0.016, "PBEsol": 0.017, "LAK": 0.016}, {"member": "B", "note": "The clean boundary has 0.544 fΩ m² in r²SCAN. In r²SCAN and PBEsol and LAK this cell or the clean one lacks the second, refined self-consistent run, so their difference is less sure. In the transmission's longer slab r²SCAN leaves a force of 0.13 eV/Å on a relaxed atom.", "r²SCAN": -0.015, "PBEsol": -0.016, "LAK": -0.016}, {"member": "C", "note": "The clean boundary has 0.544 fΩ m² in r²SCAN. In r²SCAN and PBEsol and LAK this cell or the clean one lacks the second, refined self-consistent run, so their difference is less sure. In the transmission's longer slab r²SCAN leaves a force of 0.13 eV/Å on a relaxed atom.", "r²SCAN": -0.023, "PBEsol": -0.024, "LAK": -0.024}, {"member": "Cl", "note": "The clean boundary has 0.544 fΩ m² in r²SCAN. In r²SCAN and PBEsol and LAK this cell or the clean one lacks the second, refined self-consistent run, so their difference is less sure. In the transmission's longer slab r²SCAN leaves a force of 0.13 eV/Å on a relaxed atom.", "r²SCAN": 0.051, "PBEsol": 0.05, "LAK": 0.053}, {"member": "Co", "r²SCAN": -0.019, "PBEsol": -0.017, "LDA": -0.016}, {"member": "Cu", "note": "The clean boundary has 0.544 fΩ m² in r²SCAN. In r²SCAN and PBEsol and LAK this cell or the clean one lacks the second, refined self-consistent run, so their difference is less sure. In the transmission's longer slab r²SCAN leaves a force of 0.12 eV/Å on a relaxed atom.", "r²SCAN": -0.01, "PBEsol": -0.009, "LAK": -0.011}, {"member": "F", "note": "The clean boundary has 0.543 fΩ m² in r²SCAN. In the transmission's longer slab r²SCAN leaves a force of 0.13 eV/Å on a relaxed atom.", "r²SCAN": 0.063, "PBEsol": 0.063, "LAK": 0.063}, {"member": "H", "note": "The clean boundary has 0.544 fΩ m² in r²SCAN. In LAK this cell or the clean one lacks the second, refined self-consistent run, so their difference is less sure. In the transmission's longer slab r²SCAN leaves a force of 0.13 eV/Å on a relaxed atom.", "r²SCAN": -0.003, "PBEsol": -0.003, "LAK": -0.002}, {"member": "Mg", "note": "The clean boundary has 0.544 fΩ m² in r²SCAN. In r²SCAN and PBEsol and LAK this cell or the clean one lacks the second, refined self-consistent run, so their difference is less sure. In the transmission's longer slab r²SCAN leaves a force of 0.13 eV/Å on a relaxed atom.", "r²SCAN": 0.046, "PBEsol": 0.047, "LAK": 0.043}, {"member": "Mn", "r²SCAN": -0.007, "PBEsol": -0.013, "LDA": -0.01}, {"member": "Mo", "note": "The clean boundary has 0.544 fΩ m² in r²SCAN. In r²SCAN and PBEsol and LAK this cell or the clean one lacks the second, refined self-consistent run, so their difference is less sure. In the transmission's longer slab r²SCAN leaves a force of 0.13 eV/Å on a relaxed atom.", "r²SCAN": 0.002, "PBEsol": 0.002, "LAK": 0.002}, {"member": "N", "note": "The clean boundary has 0.544 fΩ m² in r²SCAN. In r²SCAN and PBEsol and LAK this cell or the clean one lacks the second, refined self-consistent run, so their difference is less sure. In the transmission's longer slab r²SCAN leaves a force of 0.14 eV/Å on a relaxed atom.", "r²SCAN": -0.037, "PBEsol": -0.035, "LAK": -0.04}, {"member": "Ni", "note": "The clean boundary has 0.544 fΩ m² in r²SCAN. In r²SCAN and PBEsol and LAK this cell or the clean one lacks the second, refined self-consistent run, so their difference is less sure. In the transmission's longer slab r²SCAN leaves a force of 0.13 eV/Å on a relaxed atom.", "r²SCAN": -0.022, "PBEsol": -0.021, "LAK": -0.025}, {"member": "O", "note": "The clean boundary has 0.543 fΩ m² in r²SCAN. In the transmission's longer slab r²SCAN leaves a force of 0.14 eV/Å on a relaxed atom. In LAK: the program didn't reach its target for the k-points.", "r²SCAN": 0.012, "PBEsol": 0.013, "LAK": 0.013}, {"member": "P", "note": "The clean boundary has 0.544 fΩ m² in r²SCAN. In r²SCAN and PBEsol and LAK this cell or the clean one lacks the second, refined self-consistent run, so their difference is less sure. In the transmission's longer slab r²SCAN leaves a force of 0.14 eV/Å on a relaxed atom.", "r²SCAN": 0.003, "PBEsol": 0.003, "LAK": 0.004}, {"member": "S", "note": "The clean boundary has 0.544 fΩ m² in r²SCAN. In r²SCAN and PBEsol and LAK this cell or the clean one lacks the second, refined self-consistent run, so their difference is less sure. In the transmission's longer slab r²SCAN leaves a force of 0.14 eV/Å on a relaxed atom.", "r²SCAN": 0.039, "PBEsol": 0.039, "LAK": 0.041}, {"member": "Sc", "note": "The clean boundary has 0.544 fΩ m² in r²SCAN. In r²SCAN and PBEsol and LAK this cell or the clean one lacks the second, refined self-consistent run, so their difference is less sure. In the transmission's longer slab r²SCAN leaves a force of 0.13 eV/Å on a relaxed atom.", "r²SCAN": 0.024, "PBEsol": 0.025, "LAK": 0.023}, {"member": "Si", "note": "The clean boundary has 0.544 fΩ m² in r²SCAN. In r²SCAN and PBEsol and LAK this cell or the clean one lacks the second, refined self-consistent run, so their difference is less sure. In the transmission's longer slab r²SCAN leaves a force of 0.13 eV/Å on a relaxed atom.", "r²SCAN": 0.006, "PBEsol": 0.005, "LAK": 0.006}, {"member": "Sn", "note": "The clean boundary has 0.544 fΩ m² in r²SCAN. In r²SCAN and PBEsol and LAK this cell or the clean one lacks the second, refined self-consistent run, so their difference is less sure. In the transmission's longer slab r²SCAN leaves a force of 0.13 eV/Å on a relaxed atom.", "r²SCAN": 0.062, "PBEsol": 0.063, "LAK": 0.061}, {"member": "Ta", "note": "The clean boundary has 0.544 fΩ m² in r²SCAN. In r²SCAN and PBEsol and LAK this cell or the clean one lacks the second, refined self-consistent run, so their difference is less sure. In the transmission's longer slab r²SCAN leaves a force of 0.13 eV/Å on a relaxed atom.", "r²SCAN": 0.006, "PBEsol": 0.006, "LAK": 0.006}, {"member": "Ti", "note": "The clean boundary has 0.544 fΩ m² in r²SCAN. In r²SCAN and PBEsol and LAK this cell or the clean one lacks the second, refined self-consistent run, so their difference is less sure. In the transmission's longer slab r²SCAN leaves a force of 0.13 eV/Å on a relaxed atom.", "r²SCAN": 0.018, "PBEsol": 0.018, "LAK": 0.017}, {"member": "W", "note": "The clean boundary has 0.544 fΩ m² in r²SCAN. In r²SCAN and PBEsol and LAK this cell or the clean one lacks the second, refined self-consistent run, so their difference is less sure. In the transmission's longer slab r²SCAN leaves a force of 0.13 eV/Å on a relaxed atom.", "r²SCAN": 0.003, "PBEsol": 0.002, "LAK": 0.004}, {"member": "Zn", "note": "The clean boundary has 0.544 fΩ m² in r²SCAN. In r²SCAN and PBEsol and LAK this cell or the clean one lacks the second, refined self-consistent run, so their difference is less sure. In the transmission's longer slab r²SCAN leaves a force of 0.13 eV/Å on a relaxed atom.", "r²SCAN": 0.011, "PBEsol": 0.011, "LAK": 0.011}], "agreement": {"margin": 0.016, "PBEsol against r²SCAN": {"on_each_member's_sign": {"agree": 11, "disagree": 0, "too_close_to_tell": 13}, "on_each_pair's_order": {"agree": 177, "disagree": 0, "too_close_to_tell": 99}, "mean_difference": 4.17e-05, "mean_absolute_difference_as_percent_of_the_mean_size": 4.6, "mean_absolute_difference_in_changes_between_members_as_percent_of_their_mean_size": 4.8}, "LAK against r²SCAN": {"on_each_member's_sign": {"agree": 10, "disagree": 0, "too_close_to_tell": 12}, "on_each_pair's_order": {"agree": 150, "disagree": 0, "too_close_to_tell": 81}, "mean_difference": -0.000364, "mean_absolute_difference_as_percent_of_the_mean_size": 5.0, "mean_absolute_difference_in_changes_between_members_as_percent_of_their_mean_size": 5.2}, "LDA against r²SCAN": {"on_each_member's_sign": {"agree": 0, "disagree": 0, "too_close_to_tell": 2}, "on_each_pair's_order": {"agree": 0, "disagree": 0, "too_close_to_tell": 1}, "mean_difference": 0.0, "mean_absolute_difference_as_percent_of_the_mean_size": null, "mean_absolute_difference_in_changes_between_members_as_percent_of_their_mean_size": null}}}, {"quantity": "the added specific resistance at 2.92 guests per nm², in fΩ m²", "methods_and_checks": [{"for": ["Ag", "Al", "B", "C", "Cl", "Cu", "F", "H", "Mg", "Mo", "N", "Ni", "O", "P", "S", "Sc", "Si", "Sn", "Ta", "Ti", "W", "Zn"], "about": "Landauer transmission from plane-wave DFT, in r²SCAN, PBEsol and LAK (the meta-GGA of Lebeda, Aschebrock and Kümmel), across one flat, ordered boundary that r²SCAN relaxed from potentials' proposals. The resistance leaves out the perfect crystals' ballistic one. We found no usable measurement of what a known amount of an impurity adds to a boundary's resistance. On elemental metals' clean boundaries this method missed its lab check, as in earlier studies, since real polycrystals resisted up to several times as much. The guests are an ordered array, relaxed from the lowest site that a dilute search found."}, {"for": ["Co", "Mn"], "about": "The resistance leaves out the perfect crystals' ballistic one. We found no usable measurement of what a known amount of an impurity adds to a boundary's resistance. On elemental metals' clean boundaries this method missed its lab check, as in earlier studies, since real polycrystals resisted up to several times as much. The guests are an ordered array, relaxed from the lowest site that a dilute search found."}], "members": [{"member": "Ag", "note": "The clean boundary has 0.544 fΩ m² in r²SCAN. In r²SCAN and PBEsol and LAK this cell or the clean one lacks the second, refined self-consistent run, so their difference is less sure. In the transmission's longer slab r²SCAN leaves a force of 0.12 eV/Å on a relaxed atom.", "r²SCAN": 0.045, "PBEsol": 0.045, "LAK": 0.045}, {"member": "Al", "note": "The clean boundary has 0.544 fΩ m² in r²SCAN. In r²SCAN and PBEsol and LAK this cell or the clean one lacks the second, refined self-consistent run, so their difference is less sure. In the transmission's longer slab r²SCAN leaves a force of 0.13 eV/Å on a relaxed atom.", "r²SCAN": 0.039, "PBEsol": 0.038, "LAK": 0.038}, {"member": "B", "note": "The clean boundary has 0.544 fΩ m² in r²SCAN. In r²SCAN and PBEsol and LAK this cell or the clean one lacks the second, refined self-consistent run, so their difference is less sure. In the transmission's longer slab r²SCAN leaves a force of 0.13 eV/Å on a relaxed atom.", "r²SCAN": 0.002, "PBEsol": 0.003, "LAK": -0.001}, {"member": "C", "note": "The clean boundary has 0.544 fΩ m² in r²SCAN. In r²SCAN and PBEsol and LAK this cell or the clean one lacks the second, refined self-consistent run, so their difference is less sure. In the transmission's longer slab r²SCAN leaves a force of 0.13 eV/Å on a relaxed atom.", "r²SCAN": 0.001, "PBEsol": 0.001, "LAK": -0.002}, {"member": "Cl", "note": "The clean boundary has 0.544 fΩ m² in r²SCAN. In r²SCAN and PBEsol and LAK this cell or the clean one lacks the second, refined self-consistent run, so their difference is less sure. In the transmission's longer slab r²SCAN leaves a force of 0.13 eV/Å on a relaxed atom.", "r²SCAN": 0.118, "PBEsol": 0.119, "LAK": 0.119}, {"member": "Co", "r²SCAN": -0.035, "PBEsol": -0.045, "LDA": -0.045}, {"member": "Cu", "note": "The clean boundary has 0.544 fΩ m² in r²SCAN. In r²SCAN and PBEsol and LAK this cell or the clean one lacks the second, refined self-consistent run, so their difference is less sure. In the transmission's longer slab r²SCAN leaves a force of 0.12 eV/Å on a relaxed atom.", "r²SCAN": -0.005, "PBEsol": -0.003, "LAK": -0.008}, {"member": "F", "note": "The clean boundary has 0.543 fΩ m² in r²SCAN. In the transmission's longer slab r²SCAN leaves a force of 0.12 eV/Å on a relaxed atom.", "r²SCAN": 0.139, "PBEsol": 0.137, "LAK": 0.143}, {"member": "H", "note": "The clean boundary has 0.544 fΩ m² in r²SCAN. In the transmission's longer slab r²SCAN leaves a force of 0.14 eV/Å on a relaxed atom.", "r²SCAN": -0.001, "PBEsol": -0.003, "LAK": 0.0}, {"member": "Mg", "note": "The clean boundary has 0.544 fΩ m² in r²SCAN. In r²SCAN and PBEsol and LAK this cell or the clean one lacks the second, refined self-consistent run, so their difference is less sure. In the transmission's longer slab r²SCAN leaves a force of 0.11 eV/Å on a relaxed atom.", "r²SCAN": 0.075, "PBEsol": 0.077, "LAK": 0.074}, {"member": "Mn", "r²SCAN": -0.002, "PBEsol": -0.027, "LDA": -0.025}, {"member": "Mo", "note": "The clean boundary has 0.544 fΩ m² in r²SCAN. In r²SCAN and PBEsol and LAK this cell or the clean one lacks the second, refined self-consistent run, so their difference is less sure. In the transmission's longer slab r²SCAN leaves a force of 0.13 eV/Å on a relaxed atom.", "r²SCAN": -0.006, "PBEsol": -0.007, "LAK": -0.006}, {"member": "N", "note": "The clean boundary has 0.544 fΩ m² in r²SCAN. In r²SCAN and PBEsol and LAK this cell or the clean one lacks the second, refined self-consistent run, so their difference is less sure. In the transmission's longer slab r²SCAN leaves a force of 0.13 eV/Å on a relaxed atom.", "r²SCAN": -0.018, "PBEsol": -0.016, "LAK": -0.022}, {"member": "Ni", "note": "The clean boundary has 0.544 fΩ m² in r²SCAN. In r²SCAN and PBEsol and LAK this cell or the clean one lacks the second, refined self-consistent run, so their difference is less sure. In the transmission's longer slab r²SCAN leaves a force of 0.13 eV/Å on a relaxed atom.", "r²SCAN": -0.04, "PBEsol": -0.038, "LAK": -0.045}, {"member": "O", "note": "The clean boundary has 0.543 fΩ m² in r²SCAN. In the transmission's longer slab r²SCAN leaves a force of 0.12 eV/Å on a relaxed atom.", "r²SCAN": 0.034, "PBEsol": 0.034, "LAK": 0.035}, {"member": "P", "note": "The clean boundary has 0.544 fΩ m² in r²SCAN. In r²SCAN and PBEsol and LAK this cell or the clean one lacks the second, refined self-consistent run, so their difference is less sure. In the transmission's longer slab r²SCAN leaves a force of 0.13 eV/Å on a relaxed atom.", "r²SCAN": 0.006, "PBEsol": 0.006, "LAK": 0.004}, {"member": "S", "note": "The clean boundary has 0.544 fΩ m² in r²SCAN. In r²SCAN and PBEsol and LAK this cell or the clean one lacks the second, refined self-consistent run, so their difference is less sure. In the transmission's longer slab r²SCAN leaves a force of 0.13 eV/Å on a relaxed atom.", "r²SCAN": 0.08, "PBEsol": 0.083, "LAK": 0.078}, {"member": "Sc", "note": "The clean boundary has 0.544 fΩ m² in r²SCAN. In r²SCAN and PBEsol and LAK this cell or the clean one lacks the second, refined self-consistent run, so their difference is less sure. In the transmission's longer slab r²SCAN leaves a force of 0.12 eV/Å on a relaxed atom.", "r²SCAN": 0.043, "PBEsol": 0.048, "LAK": 0.038}, {"member": "Si", "note": "The clean boundary has 0.544 fΩ m² in r²SCAN. In r²SCAN and PBEsol and LAK this cell or the clean one lacks the second, refined self-consistent run, so their difference is less sure. In the transmission's longer slab r²SCAN leaves a force of 0.13 eV/Å on a relaxed atom.", "r²SCAN": 0.017, "PBEsol": 0.016, "LAK": 0.015}, {"member": "Sn", "note": "The clean boundary has 0.544 fΩ m² in r²SCAN. In r²SCAN and PBEsol and LAK this cell or the clean one lacks the second, refined self-consistent run, so their difference is less sure. In the transmission's longer slab r²SCAN leaves a force of 0.11 eV/Å on a relaxed atom.", "r²SCAN": 0.105, "PBEsol": 0.105, "LAK": 0.104}, {"member": "Ta", "note": "The clean boundary has 0.544 fΩ m² in r²SCAN. In r²SCAN and PBEsol and LAK this cell or the clean one lacks the second, refined self-consistent run, so their difference is less sure. In the transmission's longer slab r²SCAN leaves a force of 0.13 eV/Å on a relaxed atom.", "r²SCAN": -0.005, "PBEsol": -0.005, "LAK": -0.006}, {"member": "Ti", "note": "The clean boundary has 0.544 fΩ m² in r²SCAN. In r²SCAN and PBEsol and LAK this cell or the clean one lacks the second, refined self-consistent run, so their difference is less sure. In the transmission's longer slab r²SCAN leaves a force of 0.13 eV/Å on a relaxed atom.", "r²SCAN": 0.022, "PBEsol": 0.025, "LAK": 0.02}, {"member": "W", "note": "The clean boundary has 0.544 fΩ m² in r²SCAN. In r²SCAN and PBEsol and LAK this cell or the clean one lacks the second, refined self-consistent run, so their difference is less sure. In the transmission's longer slab r²SCAN leaves a force of 0.13 eV/Å on a relaxed atom.", "r²SCAN": -0.002, "PBEsol": -0.004, "LAK": 0.0}, {"member": "Zn", "note": "The clean boundary has 0.544 fΩ m² in r²SCAN. In r²SCAN and PBEsol and LAK this cell or the clean one lacks the second, refined self-consistent run, so their difference is less sure. In the transmission's longer slab r²SCAN leaves a force of 0.13 eV/Å on a relaxed atom.", "r²SCAN": 0.03, "PBEsol": 0.031, "LAK": 0.03}], "agreement": {"margin": 0.016, "PBEsol against r²SCAN": {"on_each_member's_sign": {"agree": 13, "disagree": 0, "too_close_to_tell": 11}, "on_each_pair's_order": {"agree": 211, "disagree": 0, "too_close_to_tell": 65}, "mean_difference": -0.000917, "mean_absolute_difference_as_percent_of_the_mean_size": 7.6, "mean_absolute_difference_in_changes_between_members_as_percent_of_their_mean_size": 9.0}, "LAK against r²SCAN": {"on_each_member's_sign": {"agree": 13, "disagree": 0, "too_close_to_tell": 9}, "on_each_pair's_order": {"agree": 177, "disagree": 0, "too_close_to_tell": 54}, "mean_difference": -0.00118, "mean_absolute_difference_as_percent_of_the_mean_size": 5.3, "mean_absolute_difference_in_changes_between_members_as_percent_of_their_mean_size": 4.9}, "LDA against r²SCAN": {"on_each_member's_sign": {"agree": 1, "disagree": 0, "too_close_to_tell": 1}, "on_each_pair's_order": {"agree": 1, "disagree": 0}, "mean_difference": -0.0165, "mean_absolute_difference_as_percent_of_the_mean_size": 89.2, "mean_absolute_difference_in_changes_between_members_as_percent_of_their_mean_size": 39.4}}}, {"quantity": "the added specific resistance at 5.84 guests per nm², in fΩ m²", "methods_and_checks": [{"for": ["Ag", "Al", "B", "C", "Cl", "Cu", "F", "H", "Mg", "Mo", "N", "Ni", "O", "P", "S", "Sc", "Si", "Sn", "Ta", "Ti", "W", "Zn"], "about": "Landauer transmission from plane-wave DFT, in r²SCAN, PBEsol and LAK (the meta-GGA of Lebeda, Aschebrock and Kümmel), across one flat, ordered boundary that r²SCAN relaxed from potentials' proposals. The resistance leaves out the perfect crystals' ballistic one. We found no usable measurement of what a known amount of an impurity adds to a boundary's resistance. On elemental metals' clean boundaries this method missed its lab check, as in earlier studies, since real polycrystals resisted up to several times as much. The guests are an ordered array, relaxed from the lowest site that a dilute search found."}, {"for": ["Co", "Mn"], "about": "The resistance leaves out the perfect crystals' ballistic one. We found no usable measurement of what a known amount of an impurity adds to a boundary's resistance. On elemental metals' clean boundaries this method missed its lab check, as in earlier studies, since real polycrystals resisted up to several times as much. The guests are an ordered array, relaxed from the lowest site that a dilute search found."}], "members": [{"member": "Ag", "note": "The clean boundary has 0.544 fΩ m² in r²SCAN. In r²SCAN and PBEsol and LAK this cell or the clean one lacks the second, refined self-consistent run, so their difference is less sure. In the transmission's longer slab r²SCAN leaves a force of 0.11 eV/Å on a relaxed atom.", "r²SCAN": 0.318, "PBEsol": 0.316, "LAK": 0.325}, {"member": "Al", "note": "The clean boundary has 0.544 fΩ m² in r²SCAN. In r²SCAN and PBEsol and LAK this cell or the clean one lacks the second, refined self-consistent run, so their difference is less sure. In the transmission's longer slab r²SCAN leaves a force of 0.12 eV/Å on a relaxed atom.", "r²SCAN": 0.171, "PBEsol": 0.169, "LAK": 0.173}, {"member": "B", "note": "The clean boundary has 0.544 fΩ m² in r²SCAN. From its start at the searched site the grains slid by 0.5 Å, and neighbours' distances changed by up to 0.6 Å. So the boundary has changed its form, and the added resistance includes that. In r²SCAN and PBEsol and LAK this cell or the clean one lacks the second, refined self-consistent run, so their difference is less sure. In the transmission's longer slab r²SCAN leaves a force of 0.12 eV/Å on a relaxed atom.", "r²SCAN": 0.018, "PBEsol": 0.016, "LAK": 0.019}, {"member": "C", "note": "The clean boundary has 0.544 fΩ m² in r²SCAN. In r²SCAN and PBEsol and LAK this cell or the clean one lacks the second, refined self-consistent run, so their difference is less sure. In the transmission's longer slab r²SCAN leaves a force of 0.12 eV/Å on a relaxed atom.", "r²SCAN": 0.063, "PBEsol": 0.062, "LAK": 0.062}, {"member": "Cl", "note": "The clean boundary has 0.544 fΩ m² in r²SCAN. In r²SCAN and PBEsol and LAK this cell or the clean one lacks the second, refined self-consistent run, so their difference is less sure. In the transmission's longer slab r²SCAN leaves a force of 0.12 eV/Å on a relaxed atom.", "r²SCAN": 0.352, "PBEsol": 0.359, "LAK": 0.35}, {"member": "Co", "r²SCAN": -0.058, "PBEsol": -0.065, "LDA": -0.059}, {"member": "Cu", "note": "The clean boundary has 0.544 fΩ m² in r²SCAN. In r²SCAN and PBEsol and LAK this cell or the clean one lacks the second, refined self-consistent run, so their difference is less sure. In the transmission's longer slab r²SCAN leaves a force of 0.12 eV/Å on a relaxed atom.", "r²SCAN": 0.035, "PBEsol": 0.034, "LAK": 0.035}, {"member": "F", "note": "The clean boundary has 0.543 fΩ m² in r²SCAN. From its start at the searched site the grains slid by 0.0 Å, and neighbours' distances changed by up to 1.5 Å. So the boundary has changed its form, and the added resistance includes that. In the transmission's longer slab r²SCAN leaves a force of 0.12 eV/Å on a relaxed atom.", "r²SCAN": 0.165, "PBEsol": 0.158, "LAK": 0.175}, {"member": "H", "note": "The clean boundary has 0.544 fΩ m² in r²SCAN. In the transmission's longer slab r²SCAN leaves a force of 0.13 eV/Å on a relaxed atom.", "r²SCAN": 0.001, "PBEsol": 0.001, "LAK": 0.003}, {"member": "Mg", "note": "The clean boundary has 0.544 fΩ m² in r²SCAN. In r²SCAN and PBEsol and LAK this cell or the clean one lacks the second, refined self-consistent run, so their difference is less sure. In the transmission's longer slab r²SCAN leaves a force of 0.10 eV/Å on a relaxed atom.", "r²SCAN": 0.352, "PBEsol": 0.351, "LAK": 0.349}, {"member": "Mn", "r²SCAN": 0.015, "PBEsol": -0.041, "LDA": -0.04}, {"member": "Mo", "note": "The clean boundary has 0.544 fΩ m² in r²SCAN. In r²SCAN and PBEsol and LAK this cell or the clean one lacks the second, refined self-consistent run, so their difference is less sure. In the transmission's longer slab r²SCAN leaves a force of 0.13 eV/Å on a relaxed atom.", "r²SCAN": -0.008, "PBEsol": -0.008, "LAK": -0.008}, {"member": "N", "note": "The clean boundary has 0.544 fΩ m² in r²SCAN. In r²SCAN and PBEsol and LAK this cell or the clean one lacks the second, refined self-consistent run, so their difference is less sure. In the transmission's longer slab r²SCAN leaves a force of 0.12 eV/Å on a relaxed atom.", "r²SCAN": 0.066, "PBEsol": 0.064, "LAK": 0.067}, {"member": "Ni", "note": "The clean boundary has 0.544 fΩ m² in r²SCAN. In r²SCAN and PBEsol and LAK this cell or the clean one lacks the second, refined self-consistent run, so their difference is less sure. In the transmission's longer slab r²SCAN leaves a force of 0.12 eV/Å on a relaxed atom.", "r²SCAN": -0.081, "PBEsol": -0.072, "LAK": -0.091}, {"member": "O", "note": "The clean boundary has 0.543 fΩ m² in r²SCAN. In the transmission's longer slab r²SCAN leaves a force of 0.13 eV/Å on a relaxed atom.", "r²SCAN": 0.206, "PBEsol": 0.193, "LAK": 0.22}, {"member": "P", "note": "The clean boundary has 0.544 fΩ m² in r²SCAN. In r²SCAN and PBEsol and LAK this cell or the clean one lacks the second, refined self-consistent run, so their difference is less sure. In the transmission's longer slab r²SCAN leaves a force of 0.13 eV/Å on a relaxed atom.", "r²SCAN": -0.075, "PBEsol": -0.08, "LAK": -0.073}, {"member": "S", "note": "The clean boundary has 0.544 fΩ m² in r²SCAN. In r²SCAN and PBEsol and LAK this cell or the clean one lacks the second, refined self-consistent run, so their difference is less sure. In the transmission's longer slab r²SCAN leaves a force of 0.13 eV/Å on a relaxed atom.", "r²SCAN": -0.06, "PBEsol": -0.061, "LAK": -0.06}, {"member": "Sc", "note": "The clean boundary has 0.544 fΩ m² in r²SCAN. In r²SCAN and PBEsol and LAK this cell or the clean one lacks the second, refined self-consistent run, so their difference is less sure. In the transmission's longer slab r²SCAN leaves a force of 0.12 eV/Å on a relaxed atom.", "r²SCAN": 0.118, "PBEsol": 0.109, "LAK": 0.122}, {"member": "Si", "note": "The clean boundary has 0.544 fΩ m² in r²SCAN. In r²SCAN and PBEsol and LAK this cell or the clean one lacks the second, refined self-consistent run, so their difference is less sure. In the transmission's longer slab r²SCAN leaves a force of 0.13 eV/Å on a relaxed atom.", "r²SCAN": 0.022, "PBEsol": 0.019, "LAK": 0.022}, {"member": "Sn", "note": "The clean boundary has 0.544 fΩ m² in r²SCAN. In r²SCAN and PBEsol and LAK this cell or the clean one lacks the second, refined self-consistent run, so their difference is less sure. In the transmission's longer slab r²SCAN leaves a force of 0.10 eV/Å on a relaxed atom.", "r²SCAN": 0.29, "PBEsol": 0.288, "LAK": 0.291}, {"member": "Ta", "note": "The clean boundary has 0.544 fΩ m² in r²SCAN. In r²SCAN and PBEsol and LAK this cell or the clean one lacks the second, refined self-consistent run, so their difference is less sure. In the transmission's longer slab r²SCAN leaves a force of 0.12 eV/Å on a relaxed atom.", "r²SCAN": 0.074, "PBEsol": 0.072, "LAK": 0.081}, {"member": "Ti", "note": "The clean boundary has 0.544 fΩ m² in r²SCAN. In r²SCAN and PBEsol and LAK this cell or the clean one lacks the second, refined self-consistent run, so their difference is less sure. In the transmission's longer slab r²SCAN leaves a force of 0.12 eV/Å on a relaxed atom.", "r²SCAN": 0.123, "PBEsol": 0.12, "LAK": 0.125}, {"member": "W", "note": "The clean boundary has 0.544 fΩ m² in r²SCAN. In r²SCAN and PBEsol and LAK this cell or the clean one lacks the second, refined self-consistent run, so their difference is less sure. In the transmission's longer slab r²SCAN leaves a force of 0.13 eV/Å on a relaxed atom.", "r²SCAN": 0.005, "PBEsol": 0.004, "LAK": 0.009}, {"member": "Zn", "note": "The clean boundary has 0.544 fΩ m² in r²SCAN. In r²SCAN and PBEsol and LAK this cell or the clean one lacks the second, refined self-consistent run, so their difference is less sure. In the transmission's longer slab r²SCAN leaves a force of 0.12 eV/Å on a relaxed atom.", "r²SCAN": 0.175, "PBEsol": 0.173, "LAK": 0.179}], "agreement": {"margin": 0.016, "PBEsol against r²SCAN": {"on_each_member's_sign": {"agree": 19, "disagree": 0, "too_close_to_tell": 5}, "on_each_pair's_order": {"agree": 249, "disagree": 1, "too_close_to_tell": 26}, "mean_difference": -0.00442, "mean_absolute_difference_as_percent_of_the_mean_size": 4.8, "mean_absolute_difference_in_changes_between_members_as_percent_of_their_mean_size": 5.7}, "LAK against r²SCAN": {"on_each_member's_sign": {"agree": 19, "disagree": 0, "too_close_to_tell": 3}, "on_each_pair's_order": {"agree": 212, "disagree": 0, "too_close_to_tell": 19}, "mean_difference": 0.00205, "mean_absolute_difference_as_percent_of_the_mean_size": 2.8, "mean_absolute_difference_in_changes_between_members_as_percent_of_their_mean_size": 3.3}, "LDA against r²SCAN": {"on_each_member's_sign": {"agree": 1, "disagree": 0, "too_close_to_tell": 1}, "on_each_pair's_order": {"agree": 1, "disagree": 0}, "mean_difference": -0.028, "mean_absolute_difference_as_percent_of_the_mean_size": 76.7, "mean_absolute_difference_in_changes_between_members_as_percent_of_their_mean_size": 74.0}}}]}